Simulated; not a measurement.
{"series": "Sharp joins of RuAl and rock-salt TaN", "what_changes": "their faces or their orientation, and with those the strains of the match", "about": "These values are gathered from the members' own records, and the series may have further members that aren't given here. A pair of members is compared in the methods that have both. The methods disagree on it if two put it in opposite orders, each by more than any stated margin, and it's otherwise too close to tell if one is within that margin. Signs are counted likewise. A percentage is null where the mean size is within the margin. Agreement between methods doesn't show that they're right.", "quantities": [{"quantity": "the specific resistance at 300 K, in fΩ m²"}, {"quantity": "the work of adhesion (the least, where several interfaces were parted), in J/m²", "methods_and_checks": ["Plane-wave DFT, at 0 K, with the other methods as single points. Works of adhesion missed our lab check, on 12 similar pairs, nearly all with Cu. Clean cells at 0 K differed from the measurements, most of which were made hot, by 99% of their size on average (10 too high)."], "members": [{"member": "N-terminated rock-salt TaN(111) | RuAl(110)", "note": "12:8 cells of TaN:RuAl, with their closest rows of metal atoms 8° apart and strains of up to 2.2%. At the TaN's face with the upper RuAl, 8 of the outer plane's 12 Ta atoms in a repeat lie 2.0 to 2.1 Å out from their sites, beyond the outer N plane's mean height. So that face is N-terminated only as it was cut. Beneath that N plane, one level of the TaN is crossed by only 12 Ta–N bonds under 2.6 Å, for the crystal's 36. In single points by PBEsol, a form with whole crystals is lower. Its work is counted to the lower of two forms of the bare TaN, rebuilt or as cut, and so needn't be that of a quick cleavage. No cut within the TaN was tried, though one through its thinned Ta plane may well be weaker.", "r²SCAN": 1.99, "PBEsol": 1.62, "RPBE": 1.62}, {"member": "Ta-terminated rock-salt TaN(111) | RuAl(110)", "note": "12:8 cells of TaN:RuAl, with their closest rows of metal atoms 8° apart and strains of up to 2.2%. These values are for the TaN's ideal Ta face. The lowest form that we found with N moved out from beneath such a face (2 N, where each plane has 12 sites) is 0.04 J/m² lower in r²SCAN (0.8% of that interface's work). Parting that form where it has such N takes 4.49 J/m² in r²SCAN, counted to bare TaN that keeps the moved N, and not to the ideal bare face, which mostly lies higher.", "r²SCAN": 5.17, "PBEsol": 5.3, "RPBE": 4.44}], "agreement": {"margin": 0.05, "all methods": {"on_each_member's_sign": {"agree": 2, "disagree": 0}, "on_each_pair's_order": {"agree": 1, "disagree": 0}}, "PBEsol against r²SCAN": {"on_each_member's_sign": {"agree": 2, "disagree": 0}, "on_each_pair's_order": {"agree": 1, "disagree": 0}, "mean_difference": -0.12, "mean_absolute_difference_as_percent_of_the_mean_size": 7.0, "mean_absolute_difference_in_changes_between_members_as_percent_of_their_mean_size": 15.7}, "RPBE against r²SCAN": {"on_each_member's_sign": {"agree": 2, "disagree": 0}, "on_each_pair's_order": {"agree": 1, "disagree": 0}, "mean_difference": -0.55, "mean_absolute_difference_as_percent_of_the_mean_size": 15.4, "mean_absolute_difference_in_changes_between_members_as_percent_of_their_mean_size": 11.3}}}]}